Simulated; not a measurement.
{"formula": "Bi3Mg2Nb3O14", "space_group": "R-3m", "property": "lattice thermal conductivity", "of": {"temperature_K": 300}, "method": {"name": "harmonic phonons by finite displacements in r²SCAN", "program": "Our DFT code for the forces and phonopy 4.13 for the interpolation, with our own scripts for the force constants and sums", "known_error": "In our tests of r²SCAN, 11 of 136 crystals with a measured structure had an imaginary mode, and in 7 crystals whose lowest mode was at 20i to 73i cm⁻¹, VASP's lay within 9 cm⁻¹ of it."}, "notes": ["The vibrations are calculated without spin–orbit coupling, which can shift them with such heavy atoms.", "The remaining notes are on the crystal's structure and ground state.", "With spin–orbit coupling a gap in r²SCAN is usually too narrow, so it needn't be nearer the real one than the gap without."], "caution": "Some of these results are doubtful; see the notes after them.", "values": {"conductivity_W_per_m_K": null}, "structure": {"cell": {"a": 7.447, "c": 17.601}, "sites": [["Bi", "9d", 0.5, 0, 0.5], ["Mg", "3a", 0, 0, 0], ["Mg", "3b", 0, 0, 0.5], ["Nb", "9e", 0.5, 0, 0], ["O", "6c", 0, 0, 0.1109], ["O", "18h", 0.1307, 0.8693, 0.6858], ["O", "18h", 0.1444, 0.8556, 0.4434]], "relaxed_in": "r²SCAN", "starting_structure": "a calculated one from the Materials Project"}, "ground_state": {"method": "r²SCAN", "program": "our DFT code", "energy_above_hull_meV_per_atom": 68, "magnetic_order": "none"}, "notes_on_the_results": {"notes": ["No conductivity was calculated, since the Boltzmann equation needs every phonon to be real.", "There are imaginary modes at 4 of the 4 wavevectors that were calculated. The lowest calculated mode is 190i cm⁻¹ at Γ. It has 69% of its kinetic energy on Mg and 28% on O, and moves the atoms mostly perpendicular to c. Mg moves furthest. So the crystal would distort at 0 K, unless zero-point motion prevents it. Heat can make such a structure stable, which harmonic phonons can't show.", "The remaining notes are on the crystal's structure and ground state.", "Without spin–orbit coupling, a wide gap in r²SCAN of an oxide of Bi is typically within about 10% of the measured edge of absorption."]}, "run_times": {"this_property": ["Our DFT code, r²SCAN single point (22 atoms, 4×4×4 k-mesh): 18 s on 4 vCPUs (Intel Xeon).", "Our DFT code, r²SCAN single point, 70 runs: from 10 s (22 atoms, 4×4×4 k-mesh) to 41 s (44 atoms, 32 k-points) on 16 vCPUs, summing to 27 min.", "Our DFT code, r²SCAN DFPT permittivity and Born charges with their ground state (22 atoms, 4×4×4 k-mesh, further k-points of its own for the field's response): 44 s on 16 vCPUs (AMD EPYC).", "phonopy, phonon spectrum and thermal properties from given force constants (22 atoms): 5 s on 4 vCPUs (AMD EPYC).", "phonopy, phonon density of states from given force constants (22 atoms): 3 s on 4 vCPUs (AMD EPYC).", "Together these used 7.3 vCPU-hours."]}}